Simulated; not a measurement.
{"formula": "Ag2HgOCl2", "space_group": "Cmc2_1", "property": "orbital make-up of the electronic states", "method": {"name": "r²SCAN, with Löwdin's projections of the states", "program": "our DFT code", "known_error": "In our tests on 61 crystals, our DFT code and VASP agreed within 0.05 eV on a centre and 1 point on a share nine times in ten, but another choice of orbitals often changes a share by 10 to 60% of itself, and typically moves a centre by 0.1 eV, or by 0.3 for an early metal's d and 0.7 for a metal's p."}, "notes": ["Our DFT code projects the states on free atoms' orbitals, made orthogonal by Löwdin's method, and our own script averages over energy, so counts and shares are approximate.", "A shell's centre is the mean energy of the middle 80% of its filled states, over all its element's atoms, and its marks are the means around their 10% and 90% points. Its count includes its share of the bonds, so a formally empty shell has one too.", "What a shell has below the lowest energy that is counted, as in the 2s bands of N, O and F, is left out, so its count can be short.", "Energies are from the valence-band top, and states are counted down to −12 eV, or −17 for Hg 5d. A shell may have gaps between its marks, so its centre is a mean and needn't be a level. Weight in a distant band can pull a mark far out, and the centre too.", "The shares of the highest filled and the lowest empty state are means over any states that are degenerate with them. Those within 0.3 eV can differ, since a flatter band nearby can outweigh that state.", "These states are calculated without spin–orbit coupling, which would split Hg 5d.", "The remaining notes are on the crystal's structure and ground state.", "r²SCAN puts Cu's and Ag's filled d levels too high, so such a compound's gap is typically 1 to 2 eV too narrow, and can close."], "caution": "Some of these results are doubtful; see the notes after them.", "structure": {"cell": {"a": 11.243, "b": 7.291, "c": 6.546}, "sites": [["Ag", "8b", 0.1363, 0.0996, 0], ["Hg", "4a", 0, 0.4875, 0.3262], ["O", "4a", 0, 0.3369, 0.0675], ["Cl", "8b", 0.165, 0.219, 0.6182]], "relaxed_in": "r²SCAN", "starting_structure": "a calculated one, made by putting other elements into a structure from the Materials Project or the Crystallography Open Database and relaxing it with the learned potential PET-OMat"}, "values": {"filled_shells": {"Ag 4d": {"electrons_per_atom": 9.9, "centre_eV": -2.17, "lower_mark_eV": -3.9, "upper_mark_eV": -0.8}, "Hg 5d": {"electrons_per_atom": 9.7, "centre_eV": -6.13, "lower_mark_eV": -7.3, "upper_mark_eV": -4.2}, "O 2p": {"electrons_per_atom": 5.1, "centre_eV": -3.5, "lower_mark_eV": -7.3, "upper_mark_eV": -0.8}, "Cl 3p": {"electrons_per_atom": 5.6, "centre_eV": -2.93, "lower_mark_eV": -4.4, "upper_mark_eV": -0.7}}, "shares_within_0.3_eV_of_the_valence_band_top_percent": {"Ag 4d": 47, "Cl 3p": 27, "O 2p": 22, "Hg 5d": 2, "the rest": 2}, "shares_within_0.3_eV_of_the_conduction_band_bottom_percent": {"O 2p": 11, "Cl 3p": 9, "Hg 5d": 7, "Ag 4d": 6, "the rest": 67}, "shares_of_the_highest_filled_state_percent": {"Ag 4d": 49, "Cl 3p": 34, "O 2p": 15, "Hg 5d": 1, "the rest": 2}, "shares_of_the_lowest_empty_state_percent": {"O 2p": 11, "Hg 5d": 8, "Ag 4d": 8, "Cl 3p": 7, "the rest": 66}}, "ground_state": {"method": "r²SCAN", "program": "our DFT code", "energy_above_hull_meV_per_atom": 34, "magnetic_order": "none"}, "notes_on_the_results": {"notes": ["The rest of the states lies in shells that aren't named, such as most elements' outer s, or in no orbital, as between the atoms. At the conduction-band bottom it is so large that the named shells are a poor description. Most metals' empty p shells aren't projected on, so their neighbours' counts and shares take in part of that weight."]}, "run_times": {"this_property": ["Our DFT code, r²SCAN single point with density of states (12 atoms, 4×4×4 k-mesh, 9×9×9 k-mesh for the density of states): 54 s on 16 vCPUs (Intel Xeon)."]}}